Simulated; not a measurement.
{"formula": "CsScVF6", "space_group": "Imma", "property": "electric field gradients and quadrupole couplings", "method": {"name": "r²SCAN+U (U = 1 eV on V)", "program": "dft", "known_error": "In our tests on 74 crystals, none a known magnet or with a U, 83 quadrupole couplings lay typically 10% from the measured ones, but small ones can be far off, and in four salts with nearly degenerate d orbitals Fe's Mössbauer splittings were mostly 1.6 to 3 times too large."}, "notes": ["The gradients are for atoms at rest. Vzz is the tensor's principal value of largest size. A coupling is the size of eQVzz/h, for the isotope's tabulated quadrupole moment Q (Stone, IAEA, INDC(NDS)-0833, 2021). A site's number counts its element's sites in the structure's order.", "The gradients are those of the magnetic state, whose order, uneven filling of the orbitals or slight distortion can give a site a gradient or an asymmetry that the structure's symmetry forbids. Where it makes a site's atoms differ, the largest is given. An NQR line leaves out the hyperfine field of that order, which would split it.", "The remaining notes are on the crystal's structure and ground state.", "In our tests on five chlorides and bromides, the gap in r²SCAN with a U was up to 1.5 eV too narrow. We have tested no fluoride, whose gap may be several eV too narrow.", "r²SCAN+U can choose the wrong magnetic order, or give one to a crystal that really has none."], "caution": "Some of these results are doubtful; see the notes after them.", "values": {"sites": {"Cs": {"Vzz_1e21_V_per_m2": -1.58, "asymmetry": 0.88, "isotope": "133Cs", "quadrupole_coupling_size_MHz": 0.131, "highest_NQR_line_MHz": 0.026}, "Sc": {"Vzz_1e21_V_per_m2": 2.63, "asymmetry": 0.37, "isotope": "45Sc", "quadrupole_coupling_size_MHz": 14.0, "highest_NQR_line_MHz": 2.96}, "V": {"Vzz_1e21_V_per_m2": -2.32, "asymmetry": 0.39, "Vzz_axis": "towards a neighbouring F", "isotope": "51V", "quadrupole_coupling_size_MHz": 2.92, "highest_NQR_line_MHz": 0.616}, "F1": {"Vzz_1e21_V_per_m2": 5.22, "asymmetry": 0.65}, "F2": {"Vzz_1e21_V_per_m2": 3.82, "asymmetry": 0.35}, "F3": {"Vzz_1e21_V_per_m2": 4.13, "asymmetry": 0.47}}}, "structure": {"cell": {"a": 7.518, "b": 7.682, "c": 10.724}, "sites": [["Cs", "4e", 0, 0.25, 0.6092], ["Sc", "4a", 0, 0, 0], ["V", "4c", 0.25, 0.25, 0.25], ["F", "4e", 0, 0.25, 0.3277], ["F", "4e", 0, 0.25, 0.9364], ["F", "16j", 0.1918, 0.0521, 0.1233]], "relaxed_in": "r²SCAN+U (U = 1 eV on V)", "starting_structure": "a calculated one from the Alexandria database"}, "ground_state": {"method": "r²SCAN+U", "program": "dft", "energy_above_hull_meV_per_atom": 0, "magnetic_order": "ferromagnetic", "kind_of_order_is_decided_in_this_method": false}, "notes_on_the_results": {"notes": ["By Löwdin's projections, V's d orbitals hold 3.48 electrons, and dxy + dx²−y² − (dxz + dyz)/2 − dz² is −0.02, with z along the axis of Vzz. These counts move charge from anions to cations, so they compare only between sites with like neighbours, and to about 0.03 electron. A positive imbalance makes Vzz more positive, but uneven p orbitals, which aren't counted, often outweigh it.", "Where the asymmetry is near 1, Vzz's sign and axis say little.", "The remaining notes are on the crystal's structure and ground state.", "The lowest calculated mixture of competing phases rests on the fitted energy of V, with which that metal's compounds are usually off by 0.1 eV for each of its atoms, and seldom by over 0.3. Alloys and other metal-rich compounds of V are left out in r²SCAN+U, and one of them might lower the mixture.", "The magnetic order is undecided, since the lowest states are too close to rank with confidence."]}, "run_times": {"this_property": ["r²SCAN+U single point with electric field gradients (18 atoms, 128 k-points, spin-polarised): 27 s on 16 vCPUs (Intel Xeon).", "r²SCAN+U single point (18 atoms, 128 k-points, spin-polarised): 20 s on 16 vCPUs (AMD EPYC).", "Together these used 13 vCPU-minutes."]}}